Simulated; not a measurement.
{"formula": "Y2MgZr", "space_group": "P4/mmm", "property": "magnetic ground state among collinear orders", "method": {"name": "r²SCAN", "program": "dft", "known_error": "On metals with no moment on V to Ni or in an f shell in our tests, it told rightly whether a magnet has a net moment or is an antiferromagnet in 4 of 7, gave moments to 7 of 18 that have no magnetic order, and made weak magnets' moments several times too large. Its competing phases and elements may have used any of our builds. Put on one zero, their energies agreed within 0.13 meV per atom in nine of ten, but about one magnetic run in fifty ended in another state."}, "notes": ["The moments are spins alone, and a site's is that within a sphere whose radius is about 0.4 of its atom's shortest bond.", "r²SCAN can give a metal moments that are too large, or that the real one lacks, and can choose the wrong order."], "caution": "Some of these results are doubtful; see the notes after them.", "structure": {"cell": {"a": 3.494, "c": 9.192}, "sites": [["Y", "2g", 0, 0, 0.2533], ["Mg", "1c", 0.5, 0.5, 0], ["Zr", "1d", 0.5, 0.5, 0.5]], "relaxed_in": "r²SCAN", "starting_structure": "a calculated one from the Alexandria database"}, "values": {"magnetic_order": "antiferromagnetic", "kind_of_order_is_decided_in_this_method": true, "net_moment_μB_per_formula_unit": 0.0, "site_moments_μB": {"Zr": [0.6, -0.6]}, "list_of_orders": [{"order": "the ground state's order (spins opposed in all of the Zr–Zr pairs at 3.47 Å and none at 9.25 Å)", "energy_meV_per_magnetic_atom": -22}, {"order": "spins opposed in all of the Zr–Zr pairs at 3.47 Å and all at 9.25 Å (0.5 μB on Zr)", "energy_meV_per_magnetic_atom": -7.4}, {"order": "no moments", "energy_meV_per_magnetic_atom": 0}]}, "ground_state": {"method": "r²SCAN", "program": "dft", "energy_above_hull_meV_per_atom": 65}, "notes_on_the_results": {"notes": ["By their coarse meshes of k-points, the list's energies can be several meV off.", "Spins are opposed in all of the Zr–Zr pairs at 3.49 Å and in none at 4.94 Å. The spins form alternating (110) layers, 2.5 Å apart.", "This is the lowest state found from 11 collinear starts. The list's distances and energies, per Zr, are from rougher runs with fewer k-points, on the structure relaxed from parallel spins. With the two compared states relaxed and with the full k-points, this state lies 18.6 meV per Zr below the state without moments."]}}